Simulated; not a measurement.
{"formula": "CeZnGa", "space_group": "P6_3/mmc", "property": "electric field gradients and quadrupole couplings", "method": {"name": "r²SCAN", "program": "dft", "known_error": "In our tests on 74 crystals, none a known magnet or with a U, 83 quadrupole couplings lay typically 10% from the measured ones, but small ones can be far off, and in four salts with nearly degenerate d orbitals Fe's Mössbauer splittings were mostly 1.6 to 3 times too large."}, "notes": ["The gradients are for atoms at rest. Vzz is the tensor's principal value of largest size. A coupling is the size of eQVzz/h, for the isotope's tabulated quadrupole moment Q (Stone, IAEA, INDC(NDS)-0833, 2021).", "Spin–orbit coupling is left out, which can move the gradients at and beside Ce. In our tests it moved some heavy elements' by next to nothing, and Bi's in Bi₂Se₃ by over half.", "The gradients are those of the magnetic state, whose order, uneven filling of the orbitals or slight distortion can give a site a gradient or an asymmetry that the structure's symmetry forbids. Where it makes a site's atoms differ, the largest is given. An NQR line leaves out the hyperfine field of that order, which would split it.", "The remaining notes are on the crystal's structure and ground state.", "A real form can lie above another if it is made at high pressure or temperature. DFT can also misrank two forms, as r²SCAN puts rutile above anatase, and hcp Co above bcc.", "r²SCAN leaves the 4f electron of trivalent Ce at the Fermi level, which can make an insulator a metal. A partly filled 4f shell has several states in r²SCAN, and a calculation can end in one that is up to 0.1 eV per atom above the lowest.", "r²SCAN can give a metal moments that are too large, or that the real one lacks, and can choose the wrong order."], "caution": "Some of these results are doubtful; see the notes after them.", "values": {"sites": {"Ce": {"Vzz_1e21_V_per_m2": null}, "Zn": {"Vzz_1e21_V_per_m2": 8.33, "asymmetry": 0.03, "isotope": "67Zn", "quadrupole_coupling_size_MHz": 24.6, "highest_NQR_line_MHz": 7.37}, "Ga": {"Vzz_1e21_V_per_m2": 2.57, "asymmetry": 0.05, "Vzz_axis": "along c", "isotope": "69Ga", "quadrupole_coupling_size_MHz": 10.6, "highest_NQR_line_MHz": 5.32}}}, "structure": {"cell": {"a": 4.476, "c": 7.66}, "sites": [["Ce", "2a", 0, 0, 0], ["Zn", "2c", "1/3", "2/3", 0.25], ["Ga", "2d", "1/3", "2/3", 0.75]], "relaxed_in": "r²SCAN", "starting_structure": "a calculated one from the Materials Project"}, "ground_state": {"method": "r²SCAN", "program": "dft", "energy_above_hull_meV_per_atom": 18, "magnetic_order": "antiferromagnetic"}, "notes_on_the_results": {"notes": ["In 10²¹ V/m², Vzz comes out as −1.88 (asymmetry 0.23) at Ce. That isn't given as a value, since the f shell may be partly filled, and this calculation can't be relied on for which of its orbitals are filled.", "By Löwdin's projections, Ga's p orbital along the axis of Vzz holds 0.94 electrons, and the two across it 0.98 each on average. These counts move charge from anions to cations, so they compare only between sites with like neighbours, and to about 0.03 electron. In our tests an imbalance of under 0.2 electron followed the gradient poorly.", "At Zn, a coarser mesh of k-points may change the gradient by up to a quarter, or by 0.04 × 10²¹ V/m² where it is small.", "The remaining notes are on the crystal's structure and ground state.", "The crystal lies 18 meV per atom above another structure of this formula, one built by analogy with a form of ErZnGa, in space group P6_3mc."]}, "run_times": {"this_property": ["r²SCAN single point with electric field gradients, 2 runs (12 atoms, spin-polarised): 97 s (350 k-points) and 2.0 min (686 k-points) on 16 vCPUs (AMD EPYC).", "r²SCAN single point (12 atoms, 504 k-points, spin-polarised): 85 s on 16 vCPUs (AMD EPYC).", "Together these used 81 vCPU-minutes."]}}